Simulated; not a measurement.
{"formula": "EuBi2O6", "space_group": "P-31m", "property": "band gap", "method": {"name": "HSE06, without phonons or spin–orbit coupling", "program": "dft", "known_error": "In our tests HSE06 left no gap in two magnets that are measured to have one of about 1 eV or more."}, "notes": ["The calculation keeps the crystal's symmetry, so it could miss a gap that needs orbitals or charges to order, or atoms to pair.", "The remaining notes are on the crystal's structure and ground state.", "r²SCAN can make the volume of a compound of divalent Eu 5% too small. It also binds trivalent Eu too weakly, by about 0.6 eV for each Eu atom beyond its usual error, in our test against measurement.", "r²SCAN can choose the wrong magnetic order in a metal."], "caution": "The crystal's structure or ground state is in some doubt; see the notes after the results.", "structure": {"cell": {"a": 5.638, "c": 5.033}, "sites": [["Eu", "1a", 0, 0, 0], ["Bi", "2d", "1/3", "2/3", 0.5], ["O", "6k", 0.3588, 0, 0.2718]], "relaxed_in": "r²SCAN", "starting_structure": "a calculated one from the Alexandria database"}, "values": {"band_gap_eV": 0.0}, "ground_state": {"method": "r²SCAN", "program": "dft", "energy_above_hull_meV_per_atom": 90, "band_gap_eV": 0.0, "band_gap_with_spin_orbit_eV": 0.0, "magnetic_order": "antiferromagnetic"}, "notes_on_the_results": {"notes": ["The remaining notes are on the crystal's structure and ground state.", "Its Eu has a moment of about 6 μB, which marks it as trivalent, or nearly so. The real trivalent ion has no moment in its ground state, since its orbital moment, which is left out here, cancels its spin. r²SCAN also puts its one empty majority-spin 4f level at or just above the Fermi level, which closes any real gap or makes it far too narrow.", "r²SCAN puts europium's filled 4f states too high, which often closes a gap. In that functional the crystal's electrons nearly fill whole bands, so the real one may well be a semiconductor."]}, "run_times": {"this_property": ["HSE06 single point with band energies (18 atoms, 75 k-points, bands at 9 k-points, spin-polarised): 2.5 min on 16 vCPUs (Intel Xeon).", "HSE06 single point with band energies (18 atoms, 75 k-points, bands at 9 k-points, spin-polarised): 1.9 min on 32 vCPUs (Intel Xeon).", "PBEsol+U single point (18 atoms, 12 k-points, spin-polarised): 43 s on 4 vCPUs (Intel Xeon).", "PBEsol+U search for the lowest filling of the orbitals (18 atoms, 12 k-points, spin-polarised, light settings): 4.4 min on 4 vCPUs (Intel Xeon).", "PBEsol+U single point (18 atoms, 12 k-points, spin-polarised): 12 s on 4 vCPUs (Intel Xeon).", "Together these used 2.0 vCPU-hours."]}}